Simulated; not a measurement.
{"formula": "NiTiO3", "space_group": "R-3", "property": "refractive index and optical absorption", "method": {"name": "r²SCAN+U by independent particles, moved to HSE06's gap, without excitons, local fields, phonons or spin–orbit coupling", "program": "dft", "known_error": "We have no test on magnets, and in our tests on 54 other crystals with direct gaps over 1.2 eV, it missed the refractive index measured below the gap by 3% on average."}, "notes": ["In a magnet one shift for all transitions is crude, and those within an ion's own shell, which colour many such crystals, are missing.", "The onsets share the error of HSE06's gap. In our tests on 44 magnetic insulators of 3d metals, HSE06 missed the measured gap, mostly an edge of absorption, by 0.7 eV on average, and was usually too wide.", "The remaining notes are on the crystal's structure and ground state.", "In our tests on oxides of divalent Mn or Ni, the gap in r²SCAN with a U was mostly too narrow, by up to 1.8 eV.", "r²SCAN+U can choose the wrong magnetic order, or give one to a crystal that really has none."], "structure": {"cell": {"a": 5.042, "c": 13.797}, "sites": [["Ni", "6c", 0, 0, 0.1496], ["Ti", "6c", 0, 0, 0.356], ["O", "18f", 0.0157, 0.7015, 0.2533]], "relaxed_in": "r²SCAN+U (U = 2.4 eV on Ni and 1.4 eV on Ti)", "starting_structure": "a measured one from the Crystallography Open Database"}, "values": {"refractive_index_at_long_wavelengths": 2.24, "electronic_permittivity": 5.04, "refractive_index_at_589_nm": 2.32, "refractive_index_at_589_nm_by_polarisation": {"across c": 2.37, "along c": 2.23}, "birefringence_at_long_wavelengths": 0.124, "birefringence_at_589_nm": 0.137, "abbe_number": 22, "onset_of_direct_absorption_at_1_per_μm_eV": 4.3, "onset_above_band_gap_eV": 0.01, "onset_of_direct_absorption_at_10_per_μm_eV": 4.53, "direct_absorption_at_589_nm_per_μm": 0, "efficiency_of_an_ideal_solar_cell_0.5_μm_thick_by_direct_absorption_percent": 0.0}, "ground_state": {"method": "r²SCAN+U", "program": "dft", "energy_above_hull_meV_per_atom": 0, "magnetic_order": "antiferromagnetic"}, "notes_on_the_results": {"notes": ["Every transition is moved up by 1.02 eV, which makes the least direct gap 4.30 eV, as in HSE06. That is also its band gap, to within 0.02 eV.", "The transition across r²SCAN+U's least direct gap is weak: its Kane energy 2|p|²/m is 0.16 eV, as a mean over polarisations (0.24 across c and 0.00 along c). The first transition at that point whose mean Kane energy is 1 eV or more lies 2.35 eV higher.", "The polarisations' onsets lie close together: their spread, from where one reaches 1 per μm to where all do, is 0.02 eV.", "Up to 11 eV, the mean ε₂, smoothed, has peaks of 6.5 at 5.3 eV and 8.0 at 7.8 eV."]}, "run_times": {"this_property": ["HSE06 single point with band energies (20 atoms, 32 k-points, bands at 3 k-points, spin-polarised): 2.6 min on 16 vCPUs (Intel Xeon).", "r²SCAN+U single point with independent-particle optics, 2 runs (20 atoms, 256 k-points, spin-polarised): 25 s (1 k-point for the optics, 69 empty bands) and 28 min (90 empty bands) on 16 vCPUs (Intel Xeon).", "Together these used 8.3 vCPU-hours."]}}